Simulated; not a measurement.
{"formula": "Li2CoGaF8", "space_group": "Cmmm", "property": "relaxed structure and formation energy", "method": {"name": "r²SCAN+U (U = 2.3 eV on Co)", "program": "dft", "known_error": "On oxides and halides with a U in our tests, it missed measured formation enthalpies by 0.03 eV per atom and volumes by 1% on average. Its competing phases and elements may have used any of our builds. Put on one zero, their energies agreed within 0.13 meV per atom in nine of ten, but about one magnetic run in fifty ended in another state."}, "notes": ["A learned potential took the relaxation's first steps, and DFT finished it. No distortion of lower symmetry was looked for, except any that an order of spins or orbitals brings, so the crystal may be unstable against one.", "The hull is built from a list of measured and predicted phases of these elements, in the same method. Most of those were relaxed by a learned potential and then loosely by DFT, which in a few left the potential's cell as it was.", "The energies of the metals with a U, and of O₂, F₂ and Cl₂, each have a shift that is fitted to measured formation enthalpies.", "In our tests on fluorides of Cr and Co, the method favoured the metal's higher valence by about 0.2 eV per metal atom, which bears on the energy above the hull.", "A label such as F1 counts that element's sites, in the structure's order.", "The formation energy is relative to bcc Li, Co's fitted energy, α-Ga and F₂'s fitted energy.", "Our list of phases has no other structure of this formula, so none was compared.", "Its gap is called direct or indirect in the zone of the magnetic cell, which is twice as large as the crystal's primitive cell and folds its bands.", "In our tests on five chlorides and bromides, the gap in r²SCAN with a U was up to 1.5 eV too narrow. We have tested no fluoride, whose gap may be several eV too narrow.", "r²SCAN+U can choose the wrong magnetic order, or give one to a crystal that really has none."], "caution": "Some of these results are doubtful; see the notes after them.", "structure": {"cell": {"a": 6.301, "b": 6.601, "c": 6.027}, "sites": [["Li", "4k", 0, 0, 0.2582], ["Co", "2b", 0.5, 0, 0], ["Ga", "2c", 0.5, 0, 0.5], ["F", "4g", 0.2108, 0, 0], ["F", "4h", 0.2086, 0, 0.5], ["F", "8n", 0, 0.3096, 0.2552]], "relaxed_in": "r²SCAN+U (U = 2.3 eV on Co)", "before_relaxation": {"source": "a calculated one from the Alexandria database", "space_group": "Cmmm", "cell": {"a": 6.395, "b": 6.795, "c": 6.11}, "sites": [["Li", "4k", 0, 0, 0.2568], ["Co", "2b", 0.5, 0, 0], ["Ga", "2c", 0.5, 0, 0.5], ["F", "4g", 0.2129, 0, 0], ["F", "4h", 0.2089, 0, 0.5], ["F", "8n", 0, 0.3122, 0.2534]]}}, "values": {"formation_energy_eV_per_atom": -2.771, "energy_above_hull_meV_per_atom": 1, "band_gap_eV": 2.66, "gap_is_direct": false, "least_direct_gap_eV": 2.68, "density_g_per_cm3": 3.9, "volume_Å3_per_atom": 10.44, "magnetic_order": "antiferromagnetic", "kind_of_order_is_decided_in_this_method": true, "net_moment_μB_per_formula_unit": 0.0, "dimensions_of_bonding": 3, "is_polar": false, "nearest_neighbours_Å": {"Co–F": 1.82, "Ga–F": 1.84, "Li–F": 1.96}, "neighbours": {"Li": "6 F (2 at 1.96, 2 at 2.04 and 2 at 2.05 Å) [LiF₆ octahedron, angles 81 to 97°]", "Co": "6 F (2 at 1.82 and 4 at 1.99 Å) [CoF₆ octahedron, angles 79 to 101°]", "Ga": "6 F (2 at 1.84 and 4 at 1.94 Å) [GaF₆ octahedron, angles 81 to 99°]", "F1": "1 Co at 1.82 Å and 2 Li at 2.05 Å", "F2": "1 Ga at 1.84 Å and 2 Li at 1.96 Å", "F3": "1 Ga at 1.94 Å, 1 Co at 1.99 Å and 1 Li at 2.04 Å"}, "shortest_distances_of_other_pairs_Å": {"Li–Li": 2.91, "Co–Ga": 3.01, "Li–Ga": 3.47, "Li–Co": 3.51}, "lowest_mixture_of_other_formulas": [{"formula": "LiCoF4", "space_group": "P2_1/c", "share_of_atoms": 0.5, "formation_energy_eV_per_atom": -2.517, "structure_is_from": "OQMD"}, {"formula": "LiGaF4", "space_group": "P2_1/c", "share_of_atoms": 0.5, "formation_energy_eV_per_atom": -3.027, "structure_is_by_analogy": true}], "energy_above_that_mixture_meV_per_atom": 1}, "notes_on_the_results": {"notes": ["Through its 6 F, Li shares edges with 2 Li, and corners with 4 Co and 4 Ga. Through its 6 F, Co shares edges with 2 Ga, and corners with 8 Li. Through its 6 F, Ga shares edges with 2 Co, and corners with 8 Li.", "The relaxed crystal is itself among the listed phases, one from Alexandria.", "Occupations of the d shells' natural orbitals, out of 1 for each spin, with U = 2.3 eV on Co: Co, majority 1.00 × 3, 0.99 × 2 and minority 1.00, 0.31, 0.17, 0.13 × 2.", "The electrons with a U may settle in several states, and this is the lowest that a search found in this cell."]}, "run_times": {"relaxation_and_ground_state": ["The learned potential PET-OMat, first guess at the structure, which DFT may not use (12 atoms): 9 s on 4 vCPUs (AMD EPYC).", "r²SCAN+U single point, 15 runs: from 6 s (12 atoms, 72 k-points, light settings) to 40 s (12 atoms, 300 k-points, spin-polarised) on 4 vCPUs (Intel Xeon), summing to 4.1 min.", "r²SCAN+U single point, 3 runs (24 atoms, spin-polarised): from 9 s (54 k-points, light settings) to 15 s (48 k-points, light settings) on 16 vCPUs, summing to 35 s.", "r²SCAN+U search for the lowest filling of the orbitals, 3 runs (spin-polarised, light settings): from 20 s (24 atoms, 12 k-points) to 2.5 min (12 atoms, 32 k-points) on 4 vCPUs (Intel Xeon), summing to 3.2 min.", "r²SCAN+U relaxation, 3 runs (12 atoms, 72 k-points): from 18 s (7 steps) to 33 s (spin-polarised, 6 steps) on 4 vCPUs (Intel Xeon), summing to 73 s.", "r²SCAN+U single point with band energies, 3 runs (24 atoms, 150 k-points, spin-polarised): from 20 s (bands at 97 k-points) to 29 s (bands at 60 k-points) on 16 vCPUs, summing to 77 s.", "Together these used 65 vCPU-minutes."]}}